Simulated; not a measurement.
{"formula": "Rb2GaAlSe4", "space_group": "Fddd", "property": "relaxed structure and formation energy", "method": {"name": "r²SCAN+rVV10", "program": "dft"}, "notes": ["A learned potential took the relaxation's first steps, and DFT finished it. No distortion of lower symmetry was looked for, except any that an order of spins or orbitals brings, so the crystal may be unstable against one.", "The hull is built from a list of measured and predicted phases of these elements, in the same method. Most of those were relaxed by a learned potential and then loosely by DFT, which in a few left the potential's cell as it was.", "Our list of phases has no other structure of this formula, so none was compared.", "The gap in r²SCAN+rVV10 is typically 20 to 30% too narrow, by our tests."], "structure": {"origin_choice": 2, "cell": {"a": 6.016, "b": 13.684, "c": 24.084}, "sites": [["Rb", "16g", 0.125, 0.125, 0.4444], ["Ga", "8a", 0.125, 0.125, 0.125], ["Al", "8b", 0.125, 0.125, 0.625], ["Se", "32h", 0.1216, 0.278, 0.9298]], "relaxed_in": "r²SCAN+rVV10", "before_relaxation": {"source": "a calculated one from the Alexandria database", "space_group": "Fddd", "origin_choice": 2, "cell": {"a": 6.127, "b": 14.338, "c": 24.623}, "sites": [["Rb", "16g", 0.125, 0.125, 0.4441], ["Ga", "8a", 0.125, 0.125, 0.125], ["Al", "8b", 0.125, 0.125, 0.625], ["Se", "32h", 0.1206, 0.2806, 0.9284]]}}, "values": {"formation_energy_eV_per_atom": -1.212, "energy_above_hull_meV_per_atom": 40, "cohesive_energy_eV_per_atom": 3.62, "band_gap_eV": 2.77, "gap_is_direct": true, "least_direct_gap_eV": 2.77, "density_g_per_cm3": 3.91, "volume_Å3_per_atom": 30.98, "magnetic_order": "none", "dimensions_of_bonding": 3, "is_polar": false, "nearest_neighbours_Å": {"Al–Se": 2.39, "Ga–Se": 2.41, "Rb–Se": 3.63}, "neighbours": {"Rb": "8 Se at 3.63 to 3.70 Å", "Ga": "4 Se at 2.41 Å [GaSe₄ tetrahedron, angles 102 to 114°]", "Al": "4 Se at 2.39 Å [AlSe₄ tetrahedron, angles 103 to 113°]", "Se": "1 Al at 2.39 Å, 1 Ga at 2.41 Å (Al–Se–Ga 78°) and 4 Rb at 3.63 to 3.70 Å"}, "shortest_distances_of_other_pairs_Å": {"Ga–Al": 3.01}, "lowest_mixture_of_other_formulas": [{"formula": "RbAlSe2", "space_group": "C2/c", "share_of_atoms": 0.5, "formation_energy_eV_per_atom": -1.357, "structure_is_from": "Alexandria"}, {"formula": "RbGaSe2", "space_group": "C2/c", "share_of_atoms": 0.5, "formation_energy_eV_per_atom": -1.147, "structure_is_from": "Alexandria"}], "energy_above_that_mixture_meV_per_atom": 40}, "notes_on_the_results": {"notes": ["Through its 4 Se, Ga shares edges with 2 Al. Through its 4 Se, Al shares edges with 2 Ga. That count leaves out Rb.", "The formation energy is relative to bcc Rb, α-Ga, fcc Al and trigonal Se.", "No moments survive from a start with parallel spins.", "The band gap is direct, at Γ. The conduction bands are as low at a point near k = (0.3, 0.94, 0.97), to within 0.01 eV. Here k is in the reciprocal axes of the conventional cell."], "on_the_method": {"known_error": "On compounds with a large volume per atom in our tests, it missed measured formation enthalpies by 0.06 eV per atom and volumes by 1.7% on average. Its competing phases and elements may have used any of our builds. Put on one zero, their energies agreed within 0.13 meV per atom in nine of ten, but about one magnetic run in fifty ended in another state."}}, "run_times": {"relaxation_and_ground_state": ["The learned potential PET-MAD, first guess at the structure, which DFT may not use (16 atoms): 17 s on 4 vCPUs (AMD EPYC).", "r²SCAN+rVV10 single point (16 atoms, 20 k-points, spin-polarised): 34 s on 4 vCPUs (Intel Xeon).", "r²SCAN+rVV10 single point (16 atoms, 80 k-points): 13 s on 16 vCPUs (Intel Xeon).", "r²SCAN+rVV10 relaxation (16 atoms, 20 k-points, 6 steps): 11 s on 16 vCPUs (Intel Xeon).", "r²SCAN+rVV10 single point with band energies, 3 runs (16 atoms, 20 k-points): from 5 s (bands at 15 k-points) to 18 s (bands at 45 k-points) on 16 vCPUs, summing to 38 s.", "Together these used 20 vCPU-minutes."]}}